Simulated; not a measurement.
{"material": "amorphous SiO₂/largely crystalline HfO₂ with an oxide layer of La, at 10.9×10¹⁴ cations/cm²", "family": "thinner and thicker dipole layers between amorphous silica and largely crystalline hafnia", "design": {"dopant": "La", "codopant": null, "share": 50, "cations": 12}, "added_cations_1e14_per_cm2": {"La": 10.88}, "method": "Learned potentials made this structure. NEP89 quenched the two films, and PET-MAD relaxed them, and then, with every mass set to 25 u, melted the middle of the stack at 5000 K, held it at 3200 K for 4.5 ps, cooled it to 1400 K in 9 ps and then to 100 K, and relaxed it. r²SCAN at 500 eV (PAW, Γ point, dipole correction) then relaxed it for up to 12 steps, towards 0.12 eV/Å. Atoms tagged 0 stayed where the potentials put them, and those tagged 2 moved as one body. The undoped stacks' and crystalline oxides' values were calculated beforehand in the DFT code, with the same PAW files. A threshold shift is the vacuum step of a blank, which is the same stack with a layer of HfO₂, less this stack's. The blank's layer has as many cations as this one. What HSE06 adds to the blank is taken from a blank with eight. No cell was tested for whether bonds still join the silica to the hafnia.", "check_against_measurements": "At this dose the method failed its check. With La, Al and Y, mean shifts from the blank were 0.37 V off, where predicting no shift gives 0.29, though the three came out in the measured order. From the stack with no layer, which wasn't the check's zero, they were 0.20 V off. The measured values were interpolated or scaled from other doses, and the other elements and quantities are unchecked at this one. Measured with La alone, in other stacks: −55 mV for each 10¹⁴/cm² (Suarez-Segovia et al., IEEE Electron Device Letters), and −0.35 V from a cap of unknown dose (Sato et al., VLSI Symposium 2008).", "limits": "There is no silicon channel, gate metal or fixed charge, and the layer was put at the interface by hand. The potentials have no explicit long-range electrostatics. PET-MAD's energies favour large dipoles more than r²SCAN's do, so it probably exaggerates differences between layers. The slab's free faces can set its gap. The melt's height is fixed by an assumed volume for each oxide, which the added thickness mostly repeats.", "note": "This is one small glass. Its step scatters from glass to glass by 0.6 to 1.2 V, depending on the layer, so only the mean of many is a prediction. A state's shares are as the DFT code divides it among the atoms, and another division would give other shares.", "zero_of_the_shifts": "The blank only adds HfO₂ to HfO₂, which should shift nothing, yet its vacuum step lies 0.41 ± 0.05 V from that of the stack with no layer, for an unknown cause. So the zero of these shifts is unsure by about that much, and those from the blank were mostly more negative than the measured ones.", "threshold_shift_of_all_cells_V": {"mean": -0.911, "standard_error": 0.063, "cells": 128, "mean_from_the_stack_with_no_layer": -0.501}, "r2SCAN": {"vacuum_step_hafnia_less_silica_eV": -0.693, "slab_gap_eV": 4.198, "highest_filled_state_shares": {"O": 0.92, "Si": 0.0, "Hf": 0.02, "La": 0.05}, "lowest_empty_state_shares": {"O": 0.57, "Si": 0.17, "Hf": 0.0, "La": 0.26}, "threshold_shift_V": -1.146, "largest_force_left_eV_per_angstrom": 0.116, "dopants": {"La": {"effective_coordination_number": 5.35, "oxygen_bond_angstrom": 2.42, "share_of_its_oxygens_on_Si": 0.46, "share_of_its_oxygens_on_Hf": 0.41}}, "Si_O_Si_bridges": 41, "oxygens_on_one_Si": 14, "O_O_bonds": 0}, "structure_from_the_learned_potentials": {"cell_angstrom": [10.5, 10.5, 31.0], "elements": "O O O O O Si Si O O O O O O O Si O O Si O O O Si Si Si Si O O Si O O O Si O Si O O O O O O O Si O O O Si O Si O O Si Si O O Si O Si O O Si Si O O O Si O Si O O Si O Si O O O O Hf Hf O Hf Hf O O O O O O O O Hf O O Hf Hf O Hf O Hf Hf O O O Hf O Hf Hf O Hf O Hf O O O O Hf O Hf Hf O Hf O Hf O Hf O O O O O O O O O O O O O O O Hf Hf Hf O O O O O La La O O La O O O O La O O La O O O O O La La La La O La O La La", "tags": "000100001100000111100001011101001111100100100110101111101101001110011110211212212211111222212122211111211222112122121222111211122212112221212112111111111111111111111111111111", "positions_angstrom": [[8.595, 2.858, 5.201], [7.49, 2.323, 7.511], [4.572, 2.184, 7.796], [2.331, 6.922, 14.438], [8.938, 7.068, 8.453], [7.246, 3.088, 6.102], [4.482, 1.883, 6.206], [7.182, 4.684, 6.385], [6.43, 4.185, 12.356], [5.098, 10.498, 9.202], [0.291, 10.341, 7.866], [3.583, 8.041, 5.749], [9.866, 8.601, 6.16], [5.073, 6.066, 6.314], [10.054, 2.414, 5.803], [10.16, 7.134, 11.553], [9.044, 4.338, 12.569], [4.905, 1.644, 9.294], [3.976, 6.705, 12.301], [5.875, 2.416, 5.522], [7.478, 7.368, 6.351], [3.532, 6.531, 6.353], [8.811, 2.454, 8.433], [2.847, 5.916, 13.309], [6.568, 6.095, 6.888], [8.564, 4.142, 8.951], [3.564, 1.894, 10.267], [6.287, 1.442, 15.84], [2.935, 6.519, 7.874], [3.5, 5.371, 9.983], [10.207, 0.818, 5.465], [3.209, 9.513, 6.337], [7.789, 0.817, 15.945], [9.69, 8.702, 11.681], [0.232, 1.263, 14.305], [5.822, 2.129, 17.235], [9.044, 1.2, 9.417], [2.65, 5.409, 5.54], [6.499, 6.269, 8.509], [6.155, 2.208, 10.109], [4.184, 0.282, 5.961], [2.167, 3.931, 6.081], [0.934, 5.478, 9.66], [8.343, 9.506, 7.978], [10.048, 2.59, 7.413], [8.027, 5.743, 9.112], [4.444, 0.738, 12.505], [9.527, 10.202, 8.875], [7.821, 5.916, 10.699], [0.786, 3.398, 5.377], [3.645, 6.852, 10.694], [3.23, 0.778, 11.418], [9.762, 9.367, 10.221], [4.518, 7.958, 9.902], [0.978, 6.343, 11.052], [2.064, 4.099, 7.715], [3.927, 9.391, 9.359], [2.984, 9.902, 10.589], [1.741, 9.798, 5.741], [7.729, 5.127, 12.118], [8.673, 8.107, 7.184], [3.147, 9.31, 7.939], [2.117, 7.448, 10.732], [3.584, 4.584, 13.806], [7.848, 7.842, 13.755], [3.262, 2.797, 5.676], [2.335, 5.307, 8.786], [6.552, 8.357, 14.561], [8.22, 8.72, 12.388], [0.98, 0.137, 13.451], [2.07, 9.966, 14.439], [0.245, 10.005, 6.276], [4.078, 2.758, 25.732], [5.244, 2.741, 22.153], [3.564, 8.657, 16.467], [1.636, 2.758, 25.793], [8.912, 0.974, 21.599], [2.785, 4.507, 25.367], [9.286, 8.007, 23.778], [0.986, 9.785, 20.137], [0.197, 6.256, 24.268], [9.326, 9.762, 25.728], [5.36, 6.258, 22.153], [0.035, 6.362, 22.11], [10.387, 8.002, 19.994], [4.932, 9.755, 21.975], [1.845, 9.802, 18.351], [9.326, 2.761, 25.731], [6.884, 2.759, 25.785], [2.784, 1.007, 25.366], [6.565, 1.009, 23.967], [7.729, 8.122, 20.06], [8.031, 4.508, 25.36], [4.29, 4.499, 21.61], [1.636, 9.755, 25.791], [0.199, 2.759, 24.262], [9.288, 1.015, 23.775], [1.14, 2.564, 20.35], [4.016, 1.189, 21.598], [7.787, 9.766, 21.945], [2.199, 0.735, 20.943], [6.134, 2.481, 14.571], [2.785, 8.006, 25.368], [1.204, 2.615, 18.384], [1.269, 6.496, 20.354], [5.447, 6.259, 24.258], [6.561, 4.509, 23.969], [8.032, 8.008, 25.36], [5.971, 9.451, 18.213], [6.793, 6.303, 20.255], [4.038, 1.009, 23.781], [2.242, 6.527, 18.549], [6.885, 6.26, 25.784], [4.078, 9.761, 25.738], [9.056, 8.09, 21.667], [4.036, 8.013, 23.781], [3.982, 7.819, 21.718], [8.034, 1.009, 25.358], [1.313, 1.008, 23.977], [0.2, 9.756, 24.262], [10.39, 9.741, 22.07], [9.273, 4.536, 21.581], [4.98, 0.891, 19.902], [5.447, 2.759, 24.259], [8.027, 6.243, 21.861], [8.254, 4.924, 19.742], [0.034, 2.764, 22.115], [1.311, 4.51, 23.981], [1.638, 6.256, 25.799], [4.081, 6.259, 25.735], [10.275, 0.981, 20.054], [6.886, 9.76, 25.786], [7.69, 0.692, 19.874], [2.293, 8.391, 20.9], [9.283, 4.515, 23.776], [4.034, 4.513, 23.778], [9.326, 6.258, 25.74], [0.44, 4.584, 20.229], [1.313, 8.003, 23.979], [6.39, 9.713, 20.226], [5.447, 9.76, 24.263], [8.637, 5.189, 17.62], [8.095, 2.849, 21.444], [6.563, 8.01, 23.969], [1.525, 5.484, 12.351], [3.025, 3.09, 20.902], [9.883, 9.735, 17.0], [7.744, 9.044, 16.756], [6.843, 2.754, 19.307], [7.003, 6.431, 18.034], [0.171, 9.512, 12.646], [3.918, 0.447, 17.633], [7.471, 6.325, 13.246], [1.853, 1.026, 12.285], [10.337, 6.022, 17.017], [3.009, 2.197, 16.375], [2.145, 4.397, 17.254], [4.341, 5.279, 16.597], [9.107, 7.762, 14.76], [4.552, 7.129, 17.883], [8.697, 3.19, 17.766], [8.041, 4.958, 15.723], [5.399, 4.762, 19.961], [2.9, 5.995, 21.448], [5.162, 7.791, 20.118], [2.532, 2.521, 14.322], [6.599, 1.954, 12.267], [10.044, 1.584, 16.734], [1.143, 8.286, 16.661], [0.918, 3.852, 15.367], [5.85, 4.792, 14.944], [5.23, 0.218, 15.556], [4.186, 9.016, 14.305], [9.997, 5.406, 14.456]]}, "structure_after_r2SCAN": {"cell_angstrom": [10.5, 10.5, 31.0], "elements": "O O O O O Si Si O O O O O O O Si O O Si O O O Si Si Si Si O O Si O O O Si O Si O O O O O O O Si O O O Si O Si O O Si Si O O Si O Si O O Si Si O O O Si O Si O O Si O Si O O O O Hf Hf O Hf Hf O O O O O O O O Hf O O Hf Hf O Hf O Hf Hf O O O Hf O Hf Hf O Hf O Hf O O O O Hf O Hf Hf O Hf O Hf O Hf O O O O O O O O O O O O O O O Hf Hf Hf O O O O O La La O O La O O O O La O O La O O O O O La La La La O La O La La", "tags": "000100001100000111100001011101001111100100100110101111101101001110011110211212212211111222212122211111211222112122121222111211122212112221212112111111111111111111111111111111", "positions_angstrom": [[8.595, 2.858, 5.201], [7.49, 2.323, 7.511], [4.572, 2.184, 7.796], [2.664, 6.865, 14.498], [8.938, 7.068, 8.453], [7.246, 3.088, 6.102], [4.482, 1.883, 6.206], [7.182, 4.684, 6.385], [6.671, 4.151, 12.192], [5.24, 10.472, 9.04], [0.291, 10.341, 7.866], [3.583, 8.041, 5.749], [9.866, 8.601, 6.16], [5.073, 6.066, 6.314], [10.054, 2.414, 5.803], [10.376, 7.216, 11.635], [9.307, 4.365, 12.341], [5.047, 1.61, 9.226], [4.177, 6.862, 12.156], [5.875, 2.416, 5.522], [7.478, 7.368, 6.351], [3.532, 6.531, 6.353], [8.811, 2.454, 8.433], [3.202, 6.035, 13.249], [6.568, 6.095, 6.888], [8.57, 4.137, 8.951], [3.742, 1.846, 10.221], [7.159, 1.535, 15.625], [2.935, 6.519, 7.874], [3.56, 5.355, 9.93], [10.207, 0.818, 5.465], [3.209, 9.513, 6.337], [8.565, 0.878, 16.043], [9.795, 8.757, 11.699], [0.797, 1.22, 14.383], [6.583, 2.561, 16.772], [9.057, 1.203, 9.423], [2.65, 5.409, 5.54], [6.499, 6.269, 8.509], [6.34, 2.19, 9.929], [4.184, 0.282, 5.961], [2.167, 3.931, 6.081], [0.977, 5.489, 9.704], [8.343, 9.506, 7.978], [10.048, 2.59, 7.413], [8.045, 5.755, 9.098], [4.75, 0.766, 12.418], [9.527, 10.202, 8.875], [7.94, 6.011, 10.668], [0.786, 3.398, 5.377], [3.787, 6.87, 10.561], [3.506, 0.727, 11.373], [9.798, 9.361, 10.204], [4.675, 7.904, 9.692], [1.154, 6.409, 11.053], [2.064, 4.099, 7.715], [4.084, 9.364, 9.268], [3.283, 9.828, 10.601], [1.741, 9.798, 5.741], [7.94, 5.132, 12.034], [8.673, 8.107, 7.184], [3.147, 9.31, 7.939], [2.26, 7.484, 10.585], [4.022, 4.732, 13.669], [8.053, 7.78, 13.728], [3.262, 2.797, 5.676], [2.335, 5.307, 8.786], [6.824, 8.237, 14.647], [8.302, 8.699, 12.352], [1.309, 0.08, 13.388], [2.404, 9.667, 14.12], [0.245, 10.005, 6.276], [4.982, 3.15, 25.356], [6.129, 3.13, 21.77], [4.183, 9.025, 16.238], [2.54, 3.149, 25.416], [9.771, 1.341, 21.24], [3.689, 4.898, 24.991], [10.19, 8.398, 23.402], [1.824, 10.161, 19.769], [1.101, 6.648, 23.892], [10.23, 10.153, 25.352], [6.222, 6.644, 21.792], [0.914, 6.719, 21.748], [11.218, 8.369, 19.653], [5.774, 10.141, 21.592], [2.478, 10.366, 17.931], [10.23, 3.153, 25.354], [7.788, 3.15, 25.409], [3.688, 1.398, 24.99], [7.469, 1.401, 23.591], [8.533, 8.521, 19.697], [8.935, 4.9, 24.983], [5.131, 4.88, 21.262], [2.54, 10.147, 25.415], [1.103, 3.15, 23.886], [10.192, 1.406, 23.398], [2.017, 2.934, 19.991], [4.849, 1.593, 21.249], [8.652, 10.142, 21.623], [3.048, 1.095, 20.575], [7.272, 2.397, 14.242], [3.689, 8.397, 24.992], [2.317, 2.902, 18.054], [2.094, 6.859, 19.998], [6.351, 6.651, 23.882], [7.465, 4.901, 23.592], [8.936, 8.399, 24.984], [6.634, 9.817, 17.938], [7.598, 6.689, 19.946], [4.942, 1.401, 23.404], [2.936, 6.877, 18.146], [7.789, 6.651, 25.408], [4.982, 10.153, 25.362], [9.888, 8.483, 21.3], [4.94, 8.404, 23.405], [4.804, 8.195, 21.35], [8.938, 1.401, 24.982], [2.217, 1.399, 23.6], [1.104, 10.148, 23.885], [11.257, 10.146, 21.688], [10.125, 4.9, 21.22], [5.797, 1.335, 19.541], [6.351, 3.15, 23.883], [8.9, 6.648, 21.516], [9.018, 5.259, 19.463], [0.905, 3.147, 21.751], [2.215, 4.901, 23.605], [2.542, 6.648, 25.422], [4.985, 6.651, 25.358], [11.114, 1.386, 19.642], [7.79, 10.151, 25.41], [8.523, 1.041, 19.539], [3.165, 8.764, 20.434], [10.186, 4.906, 23.399], [4.938, 4.904, 23.402], [10.23, 6.65, 25.363], [1.264, 4.938, 19.831], [2.217, 8.394, 23.603], [7.165, 10.101, 19.864], [6.351, 10.151, 23.886], [9.31, 5.409, 17.369], [8.954, 3.203, 21.133], [7.467, 8.401, 23.593], [1.821, 5.588, 12.328], [3.843, 3.455, 20.677], [10.556, 9.767, 16.902], [8.475, 9.063, 16.674], [7.597, 3.082, 19.044], [7.761, 6.791, 17.781], [0.189, 9.723, 12.6], [4.561, 0.919, 17.28], [7.715, 6.261, 13.221], [2.106, 0.972, 12.18], [10.937, 6.243, 16.677], [3.844, 2.544, 15.711], [2.739, 4.774, 16.764], [4.961, 5.52, 16.455], [9.42, 7.798, 14.573], [5.29, 7.471, 17.539], [9.516, 3.425, 17.624], [8.487, 5.066, 15.609], [6.215, 5.128, 19.622], [3.748, 6.38, 21.069], [5.969, 8.13, 19.772], [2.749, 2.754, 13.875], [7.125, 1.976, 12.009], [10.778, 1.622, 16.817], [1.823, 8.448, 16.386], [1.285, 3.967, 15.1], [6.268, 4.491, 14.948], [6.0, 0.421, 15.328], [4.775, 9.323, 14.109], [10.334, 5.503, 14.222]]}, "run_times": ["melt and quench of 2 cells with the learned potential PET-MAD, 64 runs (174 atoms): 2,395 to 6,739 s each on 4 vCPUs (AMD EPYC, Intel Xeon).", "r²SCAN relaxation, 128 runs (174 atoms): 139 to 1,175 s each on 16 vCPUs (AMD EPYC, Intel Xeon).", "HSE06 single point, 4 runs (174 atoms): 492 to 1,382 s each on 16 vCPUs (AMD EPYC, Intel Xeon)."]}